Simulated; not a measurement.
{"formula": "Li2Ni(PO4)2", "space_group": "Cm", "property": "band gap", "method": {"name": "HSE06, without phonons or spin–orbit coupling", "program": "dft", "known_error": "In our tests on 44 magnetic insulators of 3d metals, HSE06 missed the measured gap, mostly an edge of absorption, by 0.7 eV on average, and was usually too wide."}, "notes": ["The least direct gap is taken within one spin.", "HSE06's band edges were sought on its k-mesh, at points where the ground state's bands lie at or near their edges, and where its own levels pointed to a narrower gap. So a place that symmetry doesn't fix is usually taken from those bands, and is only rough.", "HSE06 can hold up moments and open a false gap in a compound that is really a metal, as many with one d electron or a mixed valence are.", "Coordinates of k are in the reciprocal axes of the conventional cell.", "The remaining notes are on the crystal's structure and ground state.", "r²SCAN+U can choose the wrong magnetic order, or give one to a crystal that really has none."], "caution": "The crystal's structure or ground state is in some doubt; see the notes after the results.", "values": {"band_gap_eV": 0.75, "gap_type": "indirect", "valence_top_at": "zone-boundary point k = (1, 0, 0)", "conduction_bottom_at": "near k = (0, 0.57, 0)", "least_direct_gap_eV": 0.83, "least_direct_gap_at": "zone-boundary point k = (1, 0, 0)", "sizes_of_the_largest_moments_within_atomic_spheres_μB": {"Ni": 1.83, "O": 0.42}}, "structure": {"cell": {"a": 8.284, "b": 5.326, "c": 6.186, "beta": 90.86}, "sites": [["Li", "2a", 0, 0, 0], ["Li", "2a", 0.3195, 0, 0.7548], ["Ni", "2a", 0.3257, 0, 0.2652], ["P", "2a", 0.6874, 0, 0.0144], ["P", "2a", 0.9748, 0, 0.4934], ["O", "2a", 0.0728, 0, 0.7047], ["O", "2a", 0.0829, 0, 0.2957], ["O", "2a", 0.5591, 0, 0.1913], ["O", "2a", 0.5629, 0, 0.8271], ["O", "4b", 0.2955, 0.2679, 0.0178], ["O", "4b", 0.3629, 0.2671, 0.4933]], "relaxed_in": "r²SCAN+U (U = 2.4 eV on Ni)", "starting_structure": "a calculated one from the Alexandria database"}, "ground_state": {"method": "r²SCAN+U", "program": "dft", "energy_above_hull_meV_per_atom": 167, "band_gap_eV": 0.0, "magnetic_order": "ferromagnetic", "kind_of_order_is_decided_in_this_method": false}, "notes_on_the_results": {"notes": ["Both edges belong to the minority spin.", "The structure was relaxed as a metal's, since r²SCAN+U leaves it no gap.", "The remaining notes are on the crystal's structure and ground state.", "Started from a learned potential's guess instead, DFT relaxes the crystal into another form, with space group Cm and 10.03 Å³ per atom, which is 4 meV per atom lower.", "The magnetic order is undecided, since the lowest states are too close to rank with confidence.", "The crystal comes out as a metal with its U, which suits insulators: a U favours moments, and an order of charges or orbitals that would open a gap can be missed."]}, "run_times": {"this_property": ["HSE06 single point with band energies, 3 runs (13 atoms, 147 k-points, spin-polarised): from 79 s (bands at 6 k-points) to 1.8 min (bands at 5 k-points) on 16 vCPUs (Intel Xeon), summing to 4.9 min.", "PBEsol+U single point, 2 runs (13 atoms, 18 k-points, spin-polarised): 8 to 23 s each on 4 vCPUs (Intel Xeon).", "PBEsol+U search for the lowest filling of the orbitals (13 atoms, 18 k-points, spin-polarised, light settings): 69 s on 4 vCPUs (Intel Xeon).", "Together these used 85 vCPU-minutes."]}}